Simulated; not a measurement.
{"formula": "YScTa2Ge2", "space_group": "P4mm", "property": "orbital make-up of the electronic states", "method": {"name": "r²SCAN, with Löwdin's projections of the states", "program": "our DFT code", "known_error": "In our tests on 61 crystals, our DFT code and VASP agreed within 0.05 eV on a centre and 1 point on a share nine times in ten, but another choice of orbitals often changes a share by 10 to 60% of itself, and typically moves a centre by 0.1 eV, or by 0.3 for an early metal's d and 0.7 for a metal's p."}, "notes": ["Our DFT code projects the states on free atoms' orbitals, made orthogonal by Löwdin's method, and our own script averages over energy, so counts and shares are approximate.", "A shell's centre is the mean energy of the middle 80% of its filled states, over all its element's atoms, and its marks are the means around their 10% and 90% points. Its count includes its share of the bonds, so a formally empty shell has one too.", "Energies are from the Fermi level, and states are counted down to −17 eV. A shell may have gaps between its marks, so its centre is a mean and needn't be a level. Weight in a distant band can pull a mark far out, and the centre too.", "Densities of states are of both spins, and are converged to about 5%, except beside narrow peaks and in dips. Those at the Fermi level are averaged over about 0.1 eV, so beside a steep edge they take in its tail.", "The rest of the states lies in shells that aren't named, such as most elements' outer s, or in no orbital, as between the atoms. Most metals' empty p shells aren't projected on, so their neighbours' counts and shares take in part of that weight.", "The d shells of Y and Sc are wide enough to take in part of the neighbours' states, so their weight in the filled states and at the Fermi level can be too high.", "These states are calculated without spin–orbit coupling, which would split Ta 5d.", "The remaining notes are on the crystal's structure and ground state.", "r²SCAN can give a metal moments that are too large, or that the real one lacks, and can choose the wrong order."], "values": {"filled_shells": {"Y 4d": {"electrons_per_atom": 2.1, "centre_eV": -2.15, "lower_mark_eV": -6.8, "upper_mark_eV": -0.4}, "Sc 3d": {"electrons_per_atom": 1.8, "centre_eV": -1.62, "lower_mark_eV": -5.1, "upper_mark_eV": -0.3}, "Ta 5d": {"electrons_per_atom": 4.1, "centre_eV": -2.11, "lower_mark_eV": -5.2, "upper_mark_eV": -0.7}, "Ge 4s": {"electrons_per_atom": 1.3, "centre_eV": -9.06, "lower_mark_eV": -9.8, "upper_mark_eV": -6.2}, "Ge 4p": {"electrons_per_atom": 3.2, "centre_eV": -2.85, "lower_mark_eV": -4.7, "upper_mark_eV": -1.1}}, "states_at_the_fermi_level_per_eV_per_atom": 0.36, "mean_states_per_eV_per_atom_in_ranges_from_the_fermi_level": {"−1.5 to 0 eV": 0.74, "−0.3 to 0 eV": 0.4, "0 to 0.3 eV": 0.38, "0 to 1.5 eV": 0.55}, "shares_at_the_fermi_level_percent": {"Ta 5d": 40, "Sc 3d": 25, "Y 4d": 22, "Ge 4p": 6, "Ge 4s": 1, "the rest": 7}, "states_at_the_fermi_level_per_eV_per_atom_of_its_element": {"Y 4d": 0.47, "Sc 3d": 0.52, "Ta 5d": 0.43, "Ge 4s": 0.005, "Ge 4p": 0.064}}, "structure": {"cell": {"a": 3.959, "c": 7.686}, "sites": [["Y", "1a", 0, 0, 0], ["Sc", "1b", 0.5, 0.5, 0.2971], ["Ta", "2c", 0.5, 0, 0.6381], ["Ge", "1a", 0, 0, 0.3877], ["Ge", "1b", 0.5, 0.5, 0.8889]], "relaxed_in": "r²SCAN", "starting_structure": "a calculated one from the Open Quantum Materials Database"}, "ground_state": {"method": "r²SCAN", "program": "our DFT code", "energy_above_hull_meV_per_atom": 27, "magnetic_order": "ferromagnetic"}, "notes_on_the_results": {"notes": ["Within 1.5 eV of the Fermi level the density of states, per eV and atom and averaged over about 0.1 eV, is highest (1.38) at −1.45 eV. It stays above half of that from −1.73 to −0.83 eV, which reaches beyond those 1.5 eV. Within 1.5 eV of the Fermi level it is lowest (0.34) at +0.05 eV."]}, "run_times": {"this_property": ["Our DFT code, r²SCAN single point with density of states (6 atoms, 405 k-points, 2,601-point k-mesh for the density of states, spin-polarised): 42 s on 16 vCPUs (AMD EPYC)."]}}